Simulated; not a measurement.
{"formula": "YRhIrIn", "space_group": "F-43m", "property": "Bader charges", "method": {"name": "r²SCAN, with Bader's analysis of the density", "program": "our DFT code", "known_error": "In our tests on over 100 crystals, our DFT code's and VASP's mean charges of an element differed by 0.01 e in the median, and by about 0.3 e at most, in perchlorates, where our DFT code's match a calculation with all the electrons."}, "notes": ["A Bader charge is not an oxidation state: in a salt it's usually smaller, and in an alloy it also counts how the atoms share the space.", "Our own script averages the atoms' charges, and gives any maximum of the density on a bond between two like atoms of a non-metal or metalloid to those atoms.", "Electrons between the atoms, as in an electride, count as an atom's unless the density has a maximum there.", "The values leave out spin–orbit coupling."], "values": {"mean_charges_e": {"Y": 1.67, "Rh": -0.82, "Ir": -1.38, "In": 0.53}, "mean_basin_volumes_Å3": {"Y": 13.0, "Rh": 19.8, "Ir": 23.3, "In": 16.3}}, "structure": {"cell": {"a": 6.614}, "sites": [["Y", "4a", 0, 0, 0], ["Rh", "4c", 0.25, 0.25, 0.25], ["Ir", "4d", 0.75, 0.75, 0.75], ["In", "4b", 0.5, 0.5, 0.5]], "relaxed_in": "r²SCAN", "starting_structure": "a calculated one from the Alexandria database"}, "ground_state": {"method": "r²SCAN", "program": "our DFT code", "energy_above_hull_meV_per_atom": 90, "magnetic_order": "none"}, "run_times": {"this_property": ["Our DFT code, r²SCAN single point with Bader charges (4 atoms, 14×14×14 k-mesh): 12 s on 4 vCPUs (AMD EPYC)."]}}